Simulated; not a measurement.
{"formula": "AlPS4", "space_group": "I222", "property": "Pockels effect", "method": {"name": "r²SCAN perturbation theory for χ⁽²⁾, the Raman tensors and the Born charges, and r²SCAN+rVV10 finite displacements for the vibrations at Γ, in a clamped cell at 0 K and at low optical frequency", "program": "The DFT code, with our own scripts for combining those by Veithen, Gonze and Ghosez's formula", "known_error": "In our tests on ten bulk crystals with gaps over 1.5 eV in r²SCAN, a main entry was typically 16% from the measured one and 0.6 to 1.3 times it, but three or four times off against films of AlN and GaN, and other entries were rougher."}, "notes": ["r is in Voigt's notation, with x, y and z along a, b and c. Symmetry gives the entries that aren't listed, and all change sign in the inverted crystal.", "Each largest value is over all polarisations of the light and directions of the field. The field's sense, which isn't given, is the one that makes r positive, and its parts' signs follow that.", "A field E changes the refractive index n by −n³rE/2.", "The remaining notes are on the crystal's structure and ground state.", "The gap in r²SCAN+rVV10 is typically 20 to 30% too narrow, by our tests."], "values": {"largest_r_pm_per_V": 1.43, "largest_n3r_pm_per_V": 10.2, "largest_n3r_over_the_permittivity_along_the_field_pm_per_V": 2.17, "of_the_largest_r": {"light_polarised": "at θ = 45° from z and φ = 90° from x", "field": "along a", "electrons_part_pm_per_V": 1.43, "ions_part_pm_per_V": 0.0, "clamped_permittivity_along_the_field": 7.4, "vibrations_that_give_most": [{"frequency_cm-1": 446, "part_pm_per_V": 0.55, "kinetic_energy": "46% on Al, 31% on S and 23% on P"}, {"frequency_cm-1": 334, "part_pm_per_V": -0.31, "kinetic_energy": "70% on S, 17% on Al and 14% on P"}, {"frequency_cm-1": 590, "part_pm_per_V": -0.24, "kinetic_energy": "46% on P, 30% on S and 23% on Al"}]}, "of_the_largest_n3r": {"light_polarised": "at θ = 51° from z and φ = 48° from x", "field": "at θ = 65° from z and φ = 31° from x", "refractive_index": 1.969, "r_pm_per_V": 1.33, "electrons_part_pm_per_V": 1.42, "ions_part_pm_per_V": -0.08, "vibrations_that_give_most": [{"frequency_cm-1": 446, "part_pm_per_V": 0.31, "kinetic_energy": "46% on Al, 31% on S and 23% on P"}, {"frequency_cm-1": 334, "part_pm_per_V": -0.18, "kinetic_energy": "70% on S, 17% on Al and 14% on P"}]}, "of_the_largest_n3r_over_the_permittivity": {"light_polarised": "at θ = 54° from z and φ = 25° from x", "field": "at θ = 66° from z and φ = 77° from x", "refractive_index": 2.049, "r_pm_per_V": 1.04, "electrons_part_pm_per_V": 1.16, "ions_part_pm_per_V": -0.12, "clamped_permittivity_along_the_field": 4.11, "vibrations_that_give_most": [{"frequency_cm-1": 130, "part_pm_per_V": -0.19, "kinetic_energy": "67% on S and 30% on Al"}, {"frequency_cm-1": 214, "part_pm_per_V": 0.12, "kinetic_energy": "73% on S and 23% on P"}]}, "r_pm_per_V": {"r41": -1.43, "r52": -0.95, "r63": -0.93}, "electrons_parts_pm_per_V": {"r41": -1.43, "r52": -1.05, "r63": -1.13}, "ions_parts_pm_per_V": {"r41": 0.0, "r52": 0.1, "r63": 0.2}, "refractive_indices_for_light_polarised": {"along a": 2.181, "along b": 1.866, "along c": 1.94}}, "structure": {"cell": {"a": 5.652, "b": 5.681, "c": 9.124}, "sites": [["Al", "2a", 0, 0, 0], ["P", "2b", 0.5, 0, 0], ["S", "8k", 0.2233, 0.2941, 0.3765]], "relaxed_in": "r²SCAN+rVV10", "starting_structure": "a calculated one from the Materials Project"}, "ground_state": {"method": "r²SCAN+rVV10", "program": "dft", "energy_above_hull_meV_per_atom": 10, "magnetic_order": "none"}, "notes_on_the_results": {"notes": ["The electrons' response keeps r²SCAN's own gap, which is about 2.8 eV on its k-mesh, though a mesh can miss the band edges. The cell is clamped, as above its acoustic resonances, so the part that a piezoelectric strain adds is left out.", "The remaining notes are on the crystal's structure and ground state.", "The crystal lies 10 meV per atom above another structure of this formula, one built by analogy with a form of GaPS₄, in space group P2_1/c."]}, "run_times": {"this_property": ["r²SCAN DFPT Raman tensors and χ⁽²⁾ with their ground state (6 atoms, 4×4×4 k-mesh, further k-points of its own for the field's response): 16 s on 16 vCPUs (AMD EPYC).", "r²SCAN+rVV10 finite-difference Γ-point phonons with their ground state (6 atoms, 5×5×5 k-mesh): 33 s on 16 vCPUs (AMD EPYC).", "r²SCAN DFPT permittivity and Born charges with their ground state (6 atoms, 5×5×5 k-mesh, further k-points of its own for the field's response): 6 s on 16 vCPUs (AMD EPYC).", "Together these used 15 vCPU-minutes."]}}